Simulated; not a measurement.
{"formula": "AgCu3F6", "space_group": "C2/m", "property": "Raman spectrum", "method": {"name": "harmonic modes at Γ, from force constants by displacements in r²SCAN", "program": "The DFT code, with our own scripts for the modes and their symmetries", "known_error": "In our tests on 8 metals, half of 23 measured Raman lines were met within 2.1%, but three were 13 to 15% off."}, "notes": ["Only a few kinds of bond are examined in naming a mode's motion, so it may also stretch others.", "The lines' areas aren't calculated.", "Scattering by magnons is left out.", "The k-points can move a metal's low modes far: in our tests a denser mesh raised one by half in one metal, and made a large imaginary one real in another.", "The remaining notes are on the crystal's structure and ground state.", "Without a U, r²SCAN can turn an insulating oxide or halide with moments into a metal.", "r²SCAN can give a metal moments that are too large, or that the real one lacks, and can choose the wrong order."], "caution": "Some of these results are doubtful; see the notes after them.", "structure": {"cell": {"a": 10.783, "b": 7.244, "c": 3.197, "beta": 92.26}, "sites": [["Ag", "2a", 0, 0, 0], ["Cu", "2b", 0, 0.5, 0], ["Cu", "4f", 0.25, 0.25, 0.5], ["F", "4i", 0.1835, 0, 0.474], ["F", "8j", 0.1204, 0.3075, 0.8974]], "relaxed_in": "r²SCAN", "starting_structure": "a calculated one from the Alexandria database"}, "values": {"lines_allowed_by_symmetry": 9, "strongest_line_cm-1": null, "strongest_line_percent_of_area": null, "strongest_line_efficiency_1e-9_per_cm_per_sr": null, "total_efficiency_1e-9_per_cm_per_sr": null, "lines": [{"frequency_cm-1": 111, "symmetry": "Ag", "kinetic_energy_and_motion": "F 100%"}, {"frequency_cm-1": 111, "symmetry": "Bg", "kinetic_energy_and_motion": "F 100%"}, {"frequency_cm-1": 145, "symmetry": "Ag", "kinetic_energy_and_motion": "F 100%"}, {"frequency_cm-1": 162, "symmetry": "Bg", "kinetic_energy_and_motion": "F 100%"}, {"frequency_cm-1": 178, "symmetry": "Ag", "kinetic_energy_and_motion": "F 100%"}, {"frequency_cm-1": 267, "symmetry": "Bg", "kinetic_energy_and_motion": "F 100%; stretches Cu–F"}, {"frequency_cm-1": 322, "symmetry": "Ag", "kinetic_energy_and_motion": "F 100%"}, {"frequency_cm-1": 356, "symmetry": "Ag", "kinetic_energy_and_motion": "F 100%; stretches Cu–F"}, {"frequency_cm-1": 366, "symmetry": "Bg", "kinetic_energy_and_motion": "F 100%; stretches Cu–F"}], "optical_modes_by_where_symmetry_allows_them": {"Raman": "5Ag + 4Bg", "infrared": "8Au + 10Bu"}}, "ground_state": {"method": "r²SCAN", "program": "dft", "energy_above_hull_meV_per_atom": 73, "magnetic_order": "ferromagnetic", "kind_of_order_is_decided_in_this_method": false}, "notes_on_the_results": {"notes": ["In r²SCAN the crystal has no gap, so any laser would be in resonance.", "In its harmonic spectrum, by frozen waves, a mode at Γ or on the zone's boundary is too soft, beside the calculation's noise, to be sure of its frequency or that it's real.", "The remaining notes are on the crystal's structure and ground state.", "The crystal's relaxation began in space group Cmmm with 10 atoms in the primitive cell, and didn't keep that symmetry.", "The magnetic order is undecided, since the lowest states are too close to rank with confidence.", "The ground state's Fermi level lies about 0.3 eV above a gap of about 0.6 eV, with 1 electron between them for every 10 atoms."]}, "run_times": {"this_property": ["r²SCAN finite-difference Γ-point phonons with their ground state (10 atoms, 720 k-points, spin-polarised): 36 min on 16 vCPUs (Intel Xeon)."]}}